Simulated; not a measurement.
{"fragment": "Ru(EtCp)(dmpd)", "formula": "RuC14H20", "covered_by": "O*, 8 in the cell, or 5.0 a nm²", "abbreviations": {"dmpd": "2,4-dimethylpentadienyl, C7H11", "EtCp": "ethylcyclopentadienyl, C7H9"}, "face": "Ru(0001)", "about": "Part of a network of reactions for the thermal atomic layer deposition of Ru on itself. The slab was cut from the crystal at rev-vdW-DF2's lattice (a = 2.711, c = 4.276 Å), and is 6.4 Å thick, with its lowest 50% of atoms held. In rev-vdW-DF2's tests of this slab with Cl, CO and an adatom, a finer k-mesh than the energies' moved an energy of adsorption by up to 0.01 eV (0.5%), a wider cell (where the site was the same) by 0.01 eV (0.6%), and more held layers by 0.07 eV (3.3%), where the percentages are of those energies' mean size.", "method": "Plane-wave PAW DFT in our DFT code. rev-vdW-DF2 made the structures and vibrations, from starts that learned potentials proposed, and r²SCAN+rVV10, optB88-vdW and RPBE are single points on those structures. optB88-vdW is close kin to rev-vdW-DF2, so their agreement shows little. RPBE has no dispersion, so it binds large fragments too weakly, to the slab and to each other. A star marks what is adsorbed. Energies are electronic, with no zero-point energy unless they say so. PET-MAD ran with D3 dispersion. The slab is Ru100, with its lowest 50 atoms held, in a cell of 1.59 nm² by 27.5 Å, with a dipole correction. Its k-mesh is 2×2 shifted for structures and 3×3 shifted for energies, which are extrapolated from a Gaussian smearing of 0.2 eV. Each energy had a search for lower electronic states. rev-vdW-DF2's also tested for a magnet, and the other methods have spin only where it found one. In a bond or a structure the slab's atoms are marked (s) and the layer's (l), and z is from the slab's highest atom under the layer alone. Atoms count as bonded within 1.22 times the sum of their covalent radii plus 0.1 Å, and hollows of different stacking aren't told apart. Wavenumbers are with the slab held still, so by the reduced mass the stretch of a bond to one of its atoms is too low, by up to about half where that atom is much the lighter. The layer is held still too, so the stretch of a heavy atom's bond to one of its light atoms can be several times too low. The layer's copies are spectators, and whatever the equation names is added to them. Every structure has that same count, which stay whole on the slab but are arranged anew, and its energy is taken against the layer alone, as its own search arranged it, which needn't be the lowest way. What is added can squeeze the spectators into the rest of a small cell, which can cost more than on a wide face at this coverage. Only a metal atom that is added, bare or in a complex, may bond to spectators, and not if one of its ligands is their like. Any other bond to one counts as another species, and so as another step. Whether such a layer would form, or last at a process's temperature, isn't tested here.", "the_layer_alone_in_rev-vdW-DF2": {"copies_by_their_bonds": {"O to 3 Ru": 8}}, "known_errors": ["Against 9 binding energies of H, O and small molecules on Ru, Rh and Ir, derived from measurements, the mean absolute error was 0.33 eV (29% of the mean size) in rev-vdW-DF2, 0.49 (43%) in r²SCAN+rVV10, 0.33 (29%) in optB88-vdW and 0.29 (25%) in RPBE. In rev-vdW-DF2, all of them were too strong. RPBE's error is mostly that of NH₃ and two alkanes, which it binds too weakly or not at all. In rev-vdW-DF2, 7 differences between them of over 0.2 eV (0.61 on average) were 25% off, and 100% had the right sign. So rev-vdW-DF2 missed our pass mark (0.2 eV and 25%, with differences under 50% off and 85% right in sign). Trends between faces are barely tested. No measured case had a halogen, a precursor or a large ligand, or was on Mo or a compound.", "In all 26 whole reactions that were checked against tabulated enthalpies (of metal halides, carbonyls and RuO₄), all four methods put the way from the gaseous precursor to the film too far uphill, by a mean 1.6 to 1.9 eV a molecule (47% to 57% of the mean size). Their spread doesn't show this error, and how it's shared among the steps is unknown.", "That check is of clean faces. Among spectators only two values were checked, water's binding among O on Ru and CO's barrier to burning among O on Rh (with 0.44 of a layer, against the measured 0.5), and the mean absolute error was 0.18 eV (20% of the mean size) in rev-vdW-DF2, 0.33 (37%) in r²SCAN+rVV10, 0.18 (21%) in optB88-vdW and 0.27 (30%) in RPBE. These are too few for a pass.", "A lower arrangement may exist. A fragment that is no step's reactant has seldom had such a start.", "Of 161 random states and tops on covered faces, a search twice as long from another seed found one lower by over 0.1 eV for 29 (18%), by 1.12 eV at most, and only a higher one for 25. It found one for 1 of the 2 that had none.", "In 14 random cases with no spin in the narrower cells, VASP's r²SCAN+rVV10 gave the saddles' heights over their two ends within 0.008 eV of this program's on average (1.0% of their mean size), and 0.04 eV at worst."], "search": "The learned potential PET-MAD relaxed 56 starts, and then 32 changes to the lowest. The starts brought the free molecule down onto the layer or into a hole in it, or took its poses from the clean face, so a lower form may lie behind a barrier. Another learned potential relaxed the lowest again. DFT relaxed 5 of the proposed structures.", "reaction": "Ru(EtCp)(dmpd)(g) → Ru(EtCp)(dmpd)*", "its_energy_eV": {"covered": {"rev-vdW-DF2": -1.55, "r²SCAN+rVV10": -1.89, "optB88-vdW": -1.73, "RPBE": 0.39, "range": "2.28 eV, 164% of their mean size (0.34 eV without RPBE)", "signs": "differ, but only by RPBE's"}, "clean": {"rev-vdW-DF2": -1.49, "r²SCAN+rVV10": -1.93, "optB88-vdW": -1.49, "RPBE": 0.62}}, "rise_from_the_clean_face_eV": {"rev-vdW-DF2": -0.06, "r²SCAN+rVV10": 0.04, "optB88-vdW": -0.24, "RPBE": -0.24, "range": "0.28 eV, 193% of their mean size (0.28 eV without RPBE)", "signs": "differ"}, "in_rev-vdW-DF2": {"bonded": "H to 1 Ru (×2)", "bonded_on_the_clean_face": "C to 1 Ru (×2)", "bonds_to_the_slab_Å": {"H4–Ru(s)": [1.98], "H15–Ru(s)": [1.98]}, "own_bonds_Å": {"Ru1–C2": 2.15, "Ru1–C5": 2.21, "C2–C5": 1.43, "C5–C6": 1.51, "Ru1–C10": 2.23, "C5–C10": 1.43, "Ru1–C12": 2.2, "C10–C12": 1.43, "Ru1–C13": 2.17, "C12–C13": 1.43, "C12–C16": 1.51, "C20–C24": 1.53, "Ru1–C27": 2.22, "C24–C27": 1.5, "Ru1–C28": 2.19, "C27–C28": 1.43, "Ru1–C30": 2.19, "C28–C30": 1.44, "Ru1–C32": 2.21, "C30–C32": 1.44, "Ru1–C34": 2.22, "C27–C34": 1.44, "C32–C34": 1.43}, "bader_charge_e": 0.36, "bader_charges_e": {"Ru1": 0.71, "C2": -0.19, "C5": -0.04, "C6": 0.04, "C10": -0.07, "C12": -0.04, "C13": -0.21, "C16": 0.03, "C20": 0.03, "C24": 0.07, "C27": -0.07, "C28": -0.11, "C30": -0.11, "C32": -0.09, "C34": -0.11}, "work_function_eV": {"the_layer_alone": 5.69, "with_it": 4.29}, "wavenumbers_cm-1": "19 33 36 45 52 59 81 89 101 133 143 152 157 203 211 218 244 254 292 325 333 352 377 395 412 431 433 468 510 557 578 584 592 673 745 768 773 792 812 817 855 873 878 884 892 901 909 930 937 966 986 1002 1013 1014 1025 1028 1031 1034 1038 1049 1167 1201 1214 1242 1254 1304 1308 1346 1353 1353 1356 1361 1364 1382 1387 1415 1423 1430 1431 1435 1443 1443 1447 1460 1477 2613 2694 2931 2935 2938 2942 2974 2995 2999 3009 3011 3023 3026 3053 3079 3095 3120 3125 3134 3146", "to_the_nearest_spectators_Å": ["H14–O(l) 2.29", "H3–O(l) 2.44", "H26–O(l) 2.52"], "structure_Å": "Ru1 0.00 0.00 4.14; C2 1.05 1.15 2.66; H3 1.08 2.24 2.71; H4 0.50 0.78 1.75; C5 2.03 0.42 3.39; C6 3.16 1.17 4.05; H7 2.86 2.20 4.27; H8 3.50 0.68 4.97; H9 4.01 1.21 3.35; C10 1.93 -0.98 3.62; H11 2.69 -1.41 4.28; C12 0.84 -1.85 3.30; C13 -0.30 -1.44 2.55; H14 -1.18 -2.08 2.57; H15 -0.33 -0.65 1.75; C16 0.84 -3.23 3.91; H17 1.33 -3.93 3.22; H18 1.37 -3.26 4.87; H19 -0.19 -3.59 4.06; C20 -4.64 -0.04 4.45; H21 -5.44 -0.48 3.84; H22 -4.80 -0.33 5.50; H23 -4.73 1.06 4.38; C24 -3.27 -0.51 3.94; H25 -3.22 -1.61 3.96; H26 -3.16 -0.20 2.89; C27 -2.14 0.07 4.74; C28 -1.62 1.40 4.63; H29 -1.96 2.14 3.91; C30 -0.55 1.55 5.58; H31 0.03 2.46 5.74; C32 -0.41 0.31 6.29; H33 0.29 0.11 7.10; C34 -1.39 -0.60 5.77; H35 -1.54 -1.63 6.09; Ru(s) 1.18 0.95 -0.10; Ru(s) -0.12 -1.35 -0.10; O(l) -2.76 -2.94 1.15; O(l) 1.34 4.12 1.16; O(l) -2.85 1.63 1.18"}, "run_times": ["a search for a fragment's layers with the learned potential PET-MAD (137 atoms): 3,325 s on 16 vCPUs (AMD EPYC).", "anneals by molecular dynamics, and relaxations with a learned potential, and not DFT (108 atoms): 91 s on one shared H100.", "relaxations with a learned potential, and not DFT, 2 runs (108 to 143 atoms): 1 to 5 s each on one shared H100.", "rev-vdW-DF2 relaxation of a slab in our DFT code, 9 runs (108 to 143 atoms): 76 to 2,004 s each on 16 vCPUs (AMD EPYC, Intel Xeon).", "rev-vdW-DF2 single point on a slab in our DFT code, with a search for lower electronic states, 4 runs (108 to 143 atoms): 48 to 2,346 s each on 16 vCPUs (AMD EPYC, Intel Xeon).", "a search for a fragment's poses with the learned potential PET-MAD (135 atoms): 786 s on 16 vCPUs (AMD EPYC).", "a search for a fragment's poses among spectators with the learned potential PET-MAD, 2 runs (143 atoms): 370 to 420 s each on 16 vCPUs (AMD EPYC).", "r²SCAN+rVV10 single point on a slab in our DFT code, with a search for lower electronic states, 2 runs (108 to 143 atoms): 284 to 587 s each on 16 vCPUs (AMD EPYC).", "optB88-vdW single point on a slab in our DFT code, with a search for lower electronic states, 2 runs (108 to 143 atoms): 93 to 250 s each on 16 vCPUs (AMD EPYC, Intel Xeon).", "RPBE single point on a slab in our DFT code, with a search for lower electronic states, 2 runs (108 to 143 atoms): 75 to 178 s each on 16 vCPUs (AMD EPYC, Intel Xeon).", "rev-vdW-DF2 force constants of an adsorbate by finite differences in our DFT code, 6 runs (143 atoms): 1,203 to 7,010 s each on 16 vCPUs (AMD EPYC, Intel Xeon)."]}